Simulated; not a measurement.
{"film": "amorphous InGaZnO₄ of low density (4.75 g/cm³)", "defect": "one added H", "method": "Plane-wave PAW DFT in VASP 6.6.1, with the potentials In_d, Ga_d_GW, Zn, O and H, at 450 eV, in a periodic amorphous cell of about 72 metal atoms, made self-consistent at the one k-point (¼, ¼, ¼). Each run begins with a rough one in PBEsol, which in a charged cell gives a BRMIX warning, as it starts from neutral atoms. Every run is a single point at a structure that r²SCAN relaxed in our DFT code, in a cell that a learned potential had quenched. A defect's structure is a minimum from a search about one site. It needn't be the lowest there, nor its charge the stable one. The cell has one defect for about 100 O, and a uniform background cancels any charge. Its O are matched to the perfect film's by the least movement, which also names any vacant site, and a distance from the defect is from the nearest of that site and its H. r²SCAN and LAK are meta-GGAs, and HSE06 is a screened hybrid. A quadrupole coupling, as NMR sees it, is C_Q = eQV_zz/h, where V_zz is the largest principal value in size of the electric field gradient at the nucleus, with the atoms at rest and no spin. η is that tensor's asymmetry, from 0 to 1, and near 1 the sign of C_Q means little. Q is 2.85783 for ²H, −25.58 for ¹⁷O, 772 for ¹¹⁵In, 107 for ⁷¹Ga and 122 for ⁶⁷Zn, in mb (Pyykkö, Mol. Phys. 116, 1328, 2018), the last good to 8%. The cores are frozen, so their polarisation is left out. The atoms described are any H, any hydroxyl's O, the nearest metal to any H on metal and, where electrons are trapped, the nearby metal or pair of metals whose spheres gain most s electrons in r²SCAN. Beside an H, those must also match the metals that hold the electrons in our DFT code. If that leaves no O or no metal, the most changed one is added, which is that within 4 Å whose 1s level the defect moves most, up or down. In, Ga and Zn count as bonded to O within 2.65, 2.35 and 2.5 Å, and to H within 2.45, 2.2 and 2.25, and H to O within 1.3.", "film's_making": "The film is modelled by 8 cubic, periodic and stoichiometric cells of 168 atoms, with no surface and no hydrogen of their own. A learned potential cooled each from a melt, at 10 K/ps from 1,900 to 700 K, in a swollen box that it then released, which left it less dense, with wider voids. r²SCAN relaxed the cells to zero pressure, though a cube keeps a shear stress of about 1 GPa, and aged them: it put a vacancy (neutral, and +2) or a proton at each O, or a hydride beside each metal atom, relaxed, undid that and relaxed again, and kept any form that was over 0.04 eV lower with no O–O or metal–metal bond. A wider search can still find lower ones. A sputtered or ALD film isn't made so, and its structure may differ.", "known_errors": "Against PySCF's r²SCAN with all electrons in 11 small molecules, the gradients at In, Ga and Zn were on average 10 to 12% too small with the usual potentials, and 2 to 4% with semicore ones, which free the next s and p shells. With either they were about 4% too small at O, and 3% too large at H. In four cells of amorphous InGaZnO₄, semicore potentials raised In's by 10%, Ga's by 9% and Zn's by 4%. No value here is corrected for that. In five defects' cells with the usual potentials, a cutoff of 600 eV or four k-points moved an element's in r²SCAN by under 1% on average. No larger cell was tried, and no second code has repeated a film.", "lab_check": "Against seven measured couplings of Zn, Ga and O in crystalline oxides and hydroxides, r²SCAN's median miss was 20%, which misses our bar of 15%, LAK's 20% and HSE06's 18%. r²SCAN's were 20 to 26% too small at three Ga, 43% at the one Zn, and up to 17% too large at three O. With semicore potentials, which we tried afterwards, its median miss was 18%. We found none at In or H, or in a film.", "series": "Quadrupole couplings: added H atoms in amorphous InGaZnO₄ of low density (4.75 g/cm³)", "cell": {"name": "cell 7, site 130", "atoms_with_no_defect": "In24 Ga24 Zn24 O96", "side_Å": 13.74, "film's_density_g/cm³": 4.75}, "charge": "−1", "hydrogen_is": "H on metal", "atoms_within_4_Å_of_the_defect_or_described_below,_by_their_numbers_in_this_cell,_xyz_in_Å": "H 168: 0.00 0.00 0.00; In 10: -0.84 -1.59 0.18; O 138: -1.98 1.70 -0.88; O 107: 0.95 -2.51 0.75; O 146: -2.06 -1.47 -1.48; O 95: -1.51 1.12 2.27; Ga 32: -0.39 2.44 -1.66; Ga 30: -1.88 2.23 0.83; In 20: 2.68 -1.32 0.61; Zn 56: -2.10 0.27 -2.25; O 96: -1.47 -1.90 2.16; O 158: -0.33 3.29 0.39; O 112: 3.32 0.72 0.53; O 122: 1.45 2.56 -1.78; O 79: 2.93 -1.39 -1.48; O 147: -0.87 1.47 -3.19; Ga 34: -1.61 -0.47 3.26; O 130: 2.54 -0.79 2.70; Zn 59: 1.38 3.34 1.25", "about_this_form": ["This form came from a search for H on metal, which usually isn't the lowest at this charge: in r²SCAN a hydroxyl beside a metal–metal bond is often lower."], "nuclei": [{"nucleus": "²H of atom 168", "is": "an H on metal", "neighbours_(and_how_many_O_each_metal_has)": "In at 1.80 Å (4 O); nearest O at 2.76 and 2.79 Å", "C_Q_MHz": {"r²SCAN": 0.047, "LAK": 0.049, "HSE06": 0.048}, "η": {"r²SCAN": 0.08, "LAK": 0.1, "HSE06": 0.09}}, {"nucleus": "¹⁷O of atom 146", "is": "the most changed O within 4 Å", "neighbours_(and_how_many_O_each_metal_has)": "Zn at 1.90 Å (4 O), In at 2.07 Å (4 O), In at 2.08 Å (5 O)", "from_the_defect_Å": 2.93, "in_the_perfect_film": "Zn at 1.92 Å (4 O), In at 1.99 Å (4 O), In at 2.13 Å (5 O)", "moved_from_there_Å": 0.03, "in_the_perfect_film_in_r²SCAN": {"C_Q_MHz": -5.12, "η": 0.89}, "C_Q_MHz": {"r²SCAN": 3.81, "LAK": 3.42, "HSE06": 3.94}, "η": {"r²SCAN": 0.56, "LAK": 0.56, "HSE06": 0.58}}, {"nucleus": "¹¹⁵In of atom 10", "is": "the nearest metal to an H on metal", "neighbours": "O at 2.07, 2.10, 2.10 and 2.44 Å; H at 1.80 Å; nearest metal Ga at 3.05 Å", "from_the_defect_Å": 1.8, "in_the_perfect_film": "O at 1.99, 2.03, 2.07 and 2.14 Å; nearest metal Ga at 2.89 Å", "moved_from_there_Å": 0.64, "in_the_perfect_film_in_r²SCAN": {"C_Q_MHz": -351, "η": 0.61}, "C_Q_MHz": {"r²SCAN": 285, "LAK": 279, "HSE06": 299}, "η": {"r²SCAN": 0.36, "LAK": 0.35, "HSE06": 0.35}}], "other_atoms_within_4_Å": {"columns": "the atom (and its neighbours), its distance from the defect in Å, C_Q in MHz in the perfect film in r²SCAN, the same here in r²SCAN, LAK and HSE06, and η here in r²SCAN", "rows": ["O 138 (Ga2Zn) 2.76 4.70 5.25 4.96 5.38 0.49", "O 107 (In2Ga) 2.79 5.33 -3.21 -2.99 -3.37 0.88", "O 95 (Ga2Zn) 2.95 5.81 6.04 5.66 6.19 0.76", "Ga 32 (5 O) 2.97 -18.5 -18.7 -18.8 -19.6 0.43", "Ga 30 (4 O) 3.04 -20.2 -22.4 -22.3 -23.4 0.36", "In 20 (5 O) 3.05 273 303 297 317 0.13", "Zn 56 (4 O) 3.09 44.5 40.5 41.3 41.0 0.56", "O 96 (InGaZn) 3.23 6.25 5.34 4.97 5.47 0.10", "O 158 (InGa2Zn) 3.33 -3.42 -3.33 -3.16 -3.47 0.67", "O 112 (In3) 3.43 4.82 5.01 4.40 5.31 0.54", "O 122 (InGaZn) 3.44 5.15 5.35 4.99 5.55 0.55", "O 79 (In2Zn) 3.57 4.69 4.51 3.99 4.79 0.86", "O 147 (InGaZn) 3.62 -3.84 -4.31 -3.88 -4.58 0.89", "Ga 34 (4 O) 3.66 17.1 19.7 19.8 20.7 0.70", "O 130 (In2Ga) 3.79 4.91 4.51 4.14 4.75 0.76", "Zn 59 (4 O) 3.82 24.2 24.7 25.2 25.2 0.92"]}, "run_times": ["r²SCAN ground state, with core levels and field gradients, in VASP, 2 runs (168 to 169 atoms): 856 to 931 s each on 16 vCPUs (AMD EPYC).", "LAK ground state, with core levels and field gradients, in VASP (169 atoms): 1,299 s on 16 vCPUs (AMD EPYC).", "HSE06 ground state, with core levels and field gradients, in VASP (169 atoms): 3,207 s on 16 vCPUs (Intel Xeon)."]}